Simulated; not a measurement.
{"title": "On fluorinated wurtzite ZnO(10-10), with 11.9 F per nm², one Zn atom takes 1 CH₃COO in exchange for the surface's halide", "sort": "ligand exchange", "process": "A model of a step in thermal atomic layer etching. Materials and reagents are varied systematically, so this pair needn't be a known or workable etch.", "surface": "fluorinated wurtzite ZnO(10-10), with 11.9 F per nm². The reacting atom is one of the top Zn atoms, chosen for its bonds to F. It starts with 4 F and 1 O as neighbours, of which no F is terminal.", "notation": "Each energy is that of its equation's right side less the left, so it's negative where energy is released. What isn't in square brackets is a gas.", "series": [{"series": "On fluorides and fluorinated surfaces, a metal atom takes 1 CH₃COO in exchange for the surface's halide", "what_changes": "the surface", "here": "fluorinated wurtzite ZnO(10-10), with 11.9 F per nm²"}, {"series": "On fluorinated wurtzite ZnO(10-10), with 11.9 F per nm², one Zn atom takes 1 of an anionic ligand in exchange for the surface's halide", "what_changes": "the ligand", "here": "CH₃COO"}, {"series": "On fluorinated wurtzite ZnO(10-10), with 11.9 F per nm², one Zn atom takes one CH₃COO after another", "what_changes": "their number", "here": 1}], "method": {"slab": "The slab was cut from the bulk crystal, with 4 bilayers, of which the lowest 2 are held. Some of the top layer's O were each exchanged for two F, at places that were sought with the learned potential PET-MAD and ranked in r²SCAN+rVV10. That layer is an oxyfluoride, with about a quarter of the F below the surface. Its back has the same ending, which is held too. For this record DFT relaxed all but the 72 held atoms of the slab's 144 (Zn₆₄O₄₈F₃₂), in a periodic cell of 12.23 by 12.23 Å at 116° (1.34 nm²) that is 32.5 Å high.", "dft": "Plane-wave PAW DFT in our DFT code, with a cutoff of 570 eV (around which the plane waves fade out), the Γ point alone, Gaussian smearing of 0.02 eV and a dipole correction. Each gas is one molecule in a box, at the same cutoff. Structures were converged on r²SCAN+rVV10's own forces, to 0.03 eV/Å unless a doubt says otherwise, by our optimiser, in which a learned potential only chooses the next point. Each energy is then a single point with a search for lower electronic states, magnetic ones included. The values in HSE06-D3(BJ), rev-vdW-DF2, RPBE and ωB97M-V are such single points on r²SCAN+rVV10's structures, and not those methods' own minima or saddles. RPBE has no dispersion term, so can put a state that dispersion binds, as it does a large adsorbed molecule, far too high.", "search": "Each changed surface was searched with the potential PET-MAD-S 1.6, learned from r²SCAN without spin, with D3(BJ) added, in 144 to 624 relaxations from random starts, short hot dynamics, ligands placed anew and hops of anions. Only forms in which every ligand is whole and bonded to the reacting atom, and no other metal atom has moved by over 1.6 Å, were counted. Those counts include a deeper search, from new starts and with more moves of anions, for the surface without its Zn atom and 2 F. The vacancy was also searched without the limit on moves, which gained 0.1 eV at most. More starts were then made from these states' forms and their relatives' (with other ligands, or more or fewer, on this slab or a like one), and most were first relaxed and ranked with a second learned potential. Such a start led DFT to the given form of [the surface with 1 CH₃COO on its Zn atom and 1 F fewer]. This record's counts and times leave out that ranking, and the starts that weren't kept. Molecules' shapes and spins were searched with the learned potential OrbMol-v2. DFT relaxed the lowest one or few of each, and its own lowest is given. A lower form may exist."}, "known_errors": ["This sort missed our check against the temperatures at which chlorosilanes and TiCl₄ begin to etch fluoride powders, which tests only an order. Over 17 cases, the energy of an atom's whole removal from one flat face in r²SCAN+rVV10 put 28 of 38 like pairs (74%) in the measured order, where the mark was 75% and chance gives 50%. Those cases rest on seven slabs, and no other ligand or sort of surface was tested.", "A search with twice the effort and another seed led DFT to a form of one of the changed surfaces over 0.1 eV lower in 11 of 46 repeated cases (by up to 1.33 eV). Those repeats were made without any deeper search. On halides, slabs with 1.5 to 2.1 times the atoms changed 12 cases' energies by 0.076 eV on average (2.1% of their mean size), and by at most 0.22. VASP, on the same structures and where it found the same total moments, changed 26 cases' energies by 0.035 eV on average (1.3% of their mean size), and by at most 0.18. A finer k-mesh changed 24 cases' energies by 0.007 eV on average (0.2% of their mean size), and by at most 0.08.", "With two or more ligands on the atom, one search alone can miss a far lower form. ", "Molecules and crystals passed our check of the changes between like cases, against measured or tabulated enthalpies, which include the vibrations that these energies lack. r²SCAN+rVV10's mean errors, with their shares of the enthalpies' mean size, were 0.17 eV (5%) for 19 sublimations of halides, 0.10 eV (9%) for 13 gaseous dimers and adducts, 0.31 eV (33%) for 9 gas reactions that each exchange two to four F for Cl (half of it from InF₃ alone) and 0.33 eV (35%) for 4 reactions that form gaseous acetylacetonates. In the first two groups its values mostly lie above the enthalpies. On r²SCAN+rVV10's structures the four shares were 4, 8, 50 and 52% in HSE06-D3(BJ); 11, 10, 39 and 46% in rev-vdW-DF2; 43, 42, 41 and 53% in RPBE; 4, 5, 35 and 24% in ωB97M-V.", "Energies are electronic ones, extrapolated to no smearing, with no zero-point, thermal or entropy terms and no spin–orbit coupling. They hold for this slab and coverage, and the slab's size wasn't varied for this case.", "These are differences between minima. No barrier was calculated, nor any decomposition of the ligands, and each gas is the one written molecule, though some would condense or form larger ones."], "values": [{"quantity": "energy to take up the last ligand from its acid", "definition": "[the starting surface] + CH₃COOH → [the surface with 1 CH₃COO on its Zn atom and 1 F fewer] + HF", "eV": {"r²SCAN+rVV10": -0.81, "HSE06-D3(BJ)": -0.73, "rev-vdW-DF2": -0.6, "RPBE": -0.03, "ωB97M-V": -0.83}, "agreement": "The 4 methods with dispersion agree on the sign, and span 0.23 eV, or 28% of r²SCAN+rVV10's value."}, {"quantity": "energy for the atom to leave with its ligands", "definition": "[the surface with 1 CH₃COO on its Zn atom and 1 F fewer] → [the surface without its Zn atom and 2 F] + ZnF(CH₃COO)", "eV": {"r²SCAN+rVV10": 3.36, "HSE06-D3(BJ)": 3.1, "rev-vdW-DF2": 2.68, "RPBE": 1.39, "ωB97M-V": 3.28}, "agreement": "The 4 methods with dispersion agree on the sign, and span 0.68 eV, or 20% of r²SCAN+rVV10's value. RPBE, without dispersion, has the same sign as r²SCAN+rVV10."}, {"quantity": "energy for the atom to leave as its plain halide", "definition": "[the starting surface] → [the surface without its Zn atom and 2 F] + ZnF₂", "eV": {"r²SCAN+rVV10": 2.76, "HSE06-D3(BJ)": 2.6, "rev-vdW-DF2": 2.21, "RPBE": 1.41, "ωB97M-V": 2.68}, "agreement": "The 4 methods with dispersion agree on the sign, and span 0.55 eV, or 20% of r²SCAN+rVV10's value. RPBE, without dispersion, has the same sign as r²SCAN+rVV10."}, {"quantity": "energy of the whole removal from this site", "definition": "[the starting surface] + CH₃COOH → [the surface without its Zn atom and 2 F] + ZnF(CH₃COO) + HF", "eV": {"r²SCAN+rVV10": 2.55, "HSE06-D3(BJ)": 2.37, "rev-vdW-DF2": 2.08, "RPBE": 1.36, "ωB97M-V": 2.46}, "agreement": "The 4 methods with dispersion agree on the sign, and span 0.47 eV, or 18% of r²SCAN+rVV10's value. RPBE, without dispersion, has the same sign as r²SCAN+rVV10."}], "notes": ["With 1 CH₃COO, 1 of the surface's own O has changed site. That state's energy includes this, on which the methods can differ much.", "With 1 CH₃COO, the Zn atom has moved 4.7 Å from its site, and is already partly removed.", "Around the vacancy, 1 of the surface's own O has changed site. That state's energy includes this, on which the methods can differ much."], "states": {"about": "All of these are r²SCAN+rVV10's, unless a key names another method. An atom's number is its place in the cell, and a bonded neighbour is any atom within about 1.3 times the sum of the covalent radii. A slab's gap and edges are those of the whole thin slab at its k-points, surface states and underside included, so they aren't the material's own. Where a molecule has no bound empty level, its LUMO is a state of its box. The dipole is the whole cell's, and is positive where its positive end is on top. Numbers differ from state to state. Positions are those of the reacting atom, its ligands and their bonded neighbours, or of the atoms around a vacancy, with the vacuum along +z.", "each": [{"state": "the starting surface", "formula": "Zn₆₄O₄₈F₃₂", "bonded_neighbours_Å": {"Zn131": "F139 1.92, F144 1.94, F122 2.08, F107 2.23, O117 2.01"}, "bonds_that_tie_it_to_the_surface_Å": {"Zn131": [1.92, 1.94, 2.01, 2.08, 2.23]}, "bader_charges_e": {"Zn131": 1.46}, "gap_eV": {"r²SCAN+rVV10": 1.79, "HSE06-D3(BJ)": 3.08}, "band_edges_from_the_vacuum_eV": {"r²SCAN+rVV10": {"highest_filled": -7.93, "lowest_empty": -6.14}, "HSE06-D3(BJ)": {"highest_filled": -8.88, "lowest_empty": -5.8}}, "dipole_e_Å": -0.04, "positions_Å": "F107 -1.09 4.79 15.83; O117 0.61 7.13 16.27; F122 1.87 4.48 16.88; Zn131 0.19 5.58 17.47; F139 -0.90 4.21 18.26; F144 0.99 6.71 18.82"}, {"state": "the surface with 1 CH₃COO on its Zn atom and 1 F fewer", "formula": "Zn₆₄C₂H₃O₅₀F₃₁", "other_starts_relaxed_by_dft_lie_higher_by_eV": [0.37, 0.45, 0.49, 0.5], "bonded_neighbours_Å": {"Zn131": "F138 1.91, F143 1.96, O147 1.92, O126 1.98"}, "bonds_that_tie_it_to_the_surface_Å": {"Zn131": [1.91, 1.96, 1.98]}, "ligands'_bonds_to_metal_atoms_Å": ["CH₃COO: O144–Zn129 2.12, O144–Zn134 2.12, O147–Zn131 1.92"], "rise_from_its_starting_place_Å": 1.37, "bader_charges_e": {"Zn131": 1.43, "O144": -1.28, "O147": -1.23, "sum over the ligands": -0.65}, "gap_eV": {"r²SCAN+rVV10": 1.7, "HSE06-D3(BJ)": 2.97}, "band_edges_from_the_vacuum_eV": {"r²SCAN+rVV10": {"highest_filled": -6.71, "lowest_empty": -5.01}, "HSE06-D3(BJ)": {"highest_filled": -7.59, "lowest_empty": -4.62}}, "dipole_e_Å": 0.81, "positions_Å": "O126 -0.75 10.07 17.02; Zn129 -4.18 8.36 17.40; Zn131 0.00 10.07 18.84; Zn134 -2.49 10.98 17.29; F138 1.62 11.03 18.53; F143 0.88 8.32 18.66; O144 -3.10 9.58 18.75; C145 -2.53 9.35 19.88; C146 -3.31 8.60 20.91; O147 -1.37 9.74 20.15; H148 -3.78 7.72 20.46; H149 -4.12 9.24 21.26; H150 -2.68 8.31 21.75"}, {"state": "CH₃COOH", "formula": "C₂H₄O₂", "bonded_neighbours_Å": {"H1": "O2 0.97"}, "bader_charges_e": {"H1": 0.59, "O5": -1.23}}, {"state": "HF", "formula": "HF", "bonded_neighbours_Å": {"H1": "F2 0.92"}, "bader_charges_e": {"H1": 0.72, "F2": -0.72}}, {"state": "the surface without its Zn atom and 2 F", "formula": "Zn₆₃O₄₈F₃₀", "other_starts_relaxed_by_dft_lie_higher_by_eV": [0.12, 0.54, 0.57], "bonded_neighbours_Å": {"F141": "Zn113 2.04, Zn101 2.05, Zn132 2.16", "F122": "Zn110 1.92, Zn115 1.98", "Zn113": "O126 1.84, O97 1.94, F124 1.99, F141 2.04", "Zn112": "O127 1.84, O95 1.94, F124 1.99, F106 2.04", "Zn101": "O99 1.93, O79 1.94, O76 1.96, F141 2.05", "Zn135": "O128 1.86, O120 1.96, F139 1.93, F106 2.23", "Zn91": "O78 1.94, O96 1.94, O76 1.95, F106 2.04", "O117": "Zn90 1.93, Zn109 1.94, Zn132 1.97, Zn130 2.05"}, "gap_eV": {"r²SCAN+rVV10": 1.8, "HSE06-D3(BJ)": 3.09}, "dipole_e_Å": 0.03, "positions_Å": "Zn91 -0.54 4.08 14.19; Zn101 1.22 6.85 14.25; Zn112 -2.98 5.39 16.13; Zn113 -1.09 8.41 16.19; O117 2.30 10.07 16.04; F122 2.46 4.15 17.10; Zn135 -1.55 2.36 17.23; F141 0.70 7.43 16.14"}, {"state": "ZnF(CH₃COO)", "formula": "ZnC₂H₃O₂F", "bonded_neighbours_Å": {"Zn1": "F2 1.74, O6 1.99, O3 2.00, C4 2.32"}, "bader_charges_e": {"Zn1": 1.34, "F2": -0.71, "O3": -1.22, "O6": -1.22}, "homo_lumo_gap_eV": {"r²SCAN+rVV10": 5.59, "HSE06-D3(BJ)": 6.8}, "positions_Å": "Zn1 7.31 9.59 8.03; F2 6.08 10.82 8.08; O3 8.16 8.05 8.98; C4 8.94 7.95 7.98; C5 9.99 6.88 7.93; O6 8.81 8.77 7.02; H7 10.09 6.39 8.89; H8 9.70 6.15 7.17; H9 10.93 7.32 7.61"}, {"state": "ZnF₂", "formula": "ZnF₂", "bonded_neighbours_Å": {"Zn1": "F3 1.71, F2 1.71"}, "bader_charges_e": {"Zn1": 1.36, "F3": -0.68}}]}, "run_times": ["r²SCAN+rVV10 relaxation in our DFT code, with the learned potential PET-MAD choosing the steps, 13 runs (141 to 150 atoms): 41 to 256 s each on 16 vCPUs (AMD EPYC, AMD EPYC 9755, Intel Xeon, Intel Xeon 6975P-C).", "r²SCAN+rVV10 single point in our DFT code, with a search for lower electronic states, 13 runs (141 to 150 atoms): 67 to 223 s each on 16 vCPUs (AMD EPYC, AMD EPYC 9755, Intel Xeon, Intel Xeon 6975P-C).", "search for low forms with the learned potential PET-MAD and D3(BJ), 6 runs (141 to 150 atoms): 1,635 to 4,819 s each on 16 vCPUs (AMD EPYC).", "search for low forms with the learned potential PET-MAD and D3(BJ) (144 atoms): 1,918 s on 32 vCPUs (AMD EPYC).", "rev-vdW-DF2 single point in our DFT code, with a search for lower electronic states, 4 runs (141 to 150 atoms): 48 to 166 s each on 16 vCPUs (AMD EPYC, AMD EPYC 9755, Intel Xeon 6975P-C).", "RPBE single point in our DFT code, with a search for lower electronic states, 4 runs (141 to 150 atoms): 33 to 104 s each on 16 vCPUs (AMD EPYC, AMD EPYC 9755, AMD EPYC 9R45).", "HSE06-D3(BJ) single point in our DFT code, with a search for lower electronic states (144 atoms): 15 s on one H200.", "ωB97M-V single point in our DFT code, with a search for lower electronic states (144 atoms): 29 s on one H200.", "HSE06-D3(BJ) single point in our DFT code, with a search for lower electronic states (150 atoms): 20 s on one H100.", "ωB97M-V single point in our DFT code, with a search for lower electronic states (150 atoms): 47 s on one H100.", "search for a molecule's low forms with the learned potential OrbMol-v2, 4 runs (2 to 9 atoms): 10 to 20 s each on 8 vCPUs (AMD EPYC, Intel Xeon).", "r²SCAN+rVV10 relaxation of a molecule in our DFT code, with the learned potential OrbMol-v2 choosing the steps, 4 runs (2 to 9 atoms): 12 to 36 s each on 16 vCPUs (AMD EPYC, Intel Xeon).", "r²SCAN+rVV10 single point of a molecule in our DFT code, with a search for lower electronic states, 4 runs (2 to 9 atoms): 30 to 44 s each on 8 vCPUs (AMD EPYC).", "rev-vdW-DF2 single point of a molecule in our DFT code, with a search for lower electronic states, 4 runs (2 to 9 atoms): 16 to 30 s each on 8 vCPUs (AMD EPYC).", "RPBE single point of a molecule in our DFT code, with a search for lower electronic states, 4 runs (2 to 9 atoms): 9 to 19 s each on 8 vCPUs (AMD EPYC).", "HSE06-D3(BJ) single point of a molecule in our DFT code, with a search for lower electronic states, 3 runs (2 to 8 atoms): 19 to 28 s each on 8 vCPUs (AMD EPYC).", "ωB97M-V single point of a molecule in our DFT code, with a search for lower electronic states, 3 runs (2 to 8 atoms): 60 to 117 s each on 8 vCPUs (AMD EPYC).", "HSE06-D3(BJ) single point in our DFT code, with a search for lower electronic states, 2 runs (141 atoms): 345 to 509 s each on 16 vCPUs (AMD EPYC, Intel Xeon).", "ωB97M-V single point in our DFT code, with a search for lower electronic states, 2 runs (141 atoms): 937 to 1,202 s each on 16 vCPUs (AMD EPYC).", "HSE06-D3(BJ) single point of a molecule in our DFT code, with a search for lower electronic states (9 atoms): 61 s on 16 vCPUs (Intel Xeon).", "ωB97M-V single point of a molecule in our DFT code, with a search for lower electronic states (9 atoms): 108 s on 16 vCPUs (AMD EPYC)."]}